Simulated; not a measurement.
{"series": "Core levels of the products of the adsorption of the disubstituted silanes, SiH2X2, on Ru(0001), with a full layer of H in fcc hollows", "what_changes": "the group X", "about": "These values are gathered from the members' own records, and the series may have further members that aren't given here. A pair of members is compared in the methods that have both. The methods disagree on it if two put it in opposite orders, each by more than any stated margin, and it's otherwise too close to tell if one is within that margin. Signs are counted likewise. A percentage is null where the mean size is within the margin. Agreement between methods doesn't show that they're right.", "quantities": [{"quantity": "Si 2p3/2 binding energy from the Fermi level, in eV", "methods_and_checks": ["Plane-wave PAW DFT in VASP 6.6.1, as the difference of total energies with and without a core hole, corrected on a surface for the hole's periodic images. Each functional takes the same structure, which r²SCAN+rVV10 in our DFT code relaxed, mostly from a learned potential's proposal. Each element's binding energies are tied to one measured line, so the functionals' agreement on their size shows little, and it's their changes between members that test them. The runs have a frozen core, and on our test molecules r²SCAN's 2p shifts of Al, Si, P and S were on average 6 to 7% larger than all-electron PySCF's, by up to 0.6 eV, and some metals' were off by as large a share or more. A small shift whose initial- and final-state parts nearly cancel can be off by a larger one. A member with unlike atoms of an element gives the sort that its note names. Unless the quantity names an element, that atom can be of another element from one member to the next, as the one that binds comes first. Outside metals each face has its own zero, its vacuum level, so a change of binding energy between faces includes that of their potentials, and spectra wouldn't show it as it stands. Members can differ in their site and coverage, and their own records have the known errors."], "members": [{"member": "SiH2(NEt2)2", "note": "2p3/2 of Si in C8H23N2Si, bonded to 2 H and 2 N, and to 2 Ru of the surface; its sort is unchecked against measurements", "r²SCAN": 101.12, "RPBE": 101.08, "PBEsol": 101.05}, {"member": "SiH2(NHtBu)2", "note": "2p3/2 of Si in C8H23N2Si, bonded to 2 H and 2 N, and to 2 Ru of the surface; its sort is unchecked against measurements", "r²SCAN": 101.26, "RPBE": 101.2, "PBEsol": 101.19}], "agreement": {"margin": 0.1, "all methods": {"on_each_member's_sign": {"agree": 2, "disagree": 0}, "on_each_pair's_order": {"agree": 1, "disagree": 0}}, "RPBE against r²SCAN": {"on_each_member's_sign": {"agree": 2, "disagree": 0}, "on_each_pair's_order": {"agree": 1, "disagree": 0}, "mean_difference": -0.05, "mean_absolute_difference_as_percent_of_the_mean_size": 0.0, "mean_absolute_difference_in_changes_between_members_as_percent_of_their_mean_size": 14.3}, "PBEsol against r²SCAN": {"on_each_member's_sign": {"agree": 2, "disagree": 0}, "on_each_pair's_order": {"agree": 1, "disagree": 0}, "mean_difference": -0.07, "mean_absolute_difference_as_percent_of_the_mean_size": 0.1, "mean_absolute_difference_in_changes_between_members_as_percent_of_their_mean_size": 0.0}}}, {"quantity": "shift of the named atom's line from the free molecule's, in eV", "methods_and_checks": ["Plane-wave PAW DFT in VASP 6.6.1, as the difference of total energies with and without a core hole, corrected on a surface for the hole's periodic images. Each functional takes the same structure, which r²SCAN+rVV10 in our DFT code relaxed, mostly from a learned potential's proposal. Each element's binding energies are tied to one measured line, so the functionals' agreement on their size shows little, and it's their changes between members that test them. The runs have a frozen core, and on our test molecules r²SCAN's 2p shifts of Al, Si, P and S were on average 6 to 7% larger than all-electron PySCF's, by up to 0.6 eV, and some metals' were off by as large a share or more. A small shift whose initial- and final-state parts nearly cancel can be off by a larger one. A member with unlike atoms of an element gives the sort that its note names. Unless the quantity names an element, that atom can be of another element from one member to the next, as the one that binds comes first. Outside metals each face has its own zero, its vacuum level, so a change of binding energy between faces includes that of their potentials, and spectra wouldn't show it as it stands. Members can differ in their site and coverage, and their own records have the known errors."], "members": [{"member": "SiH2(NEt2)2", "note": "2p3/2 of Si in C8H23N2Si, bonded to 2 H and 2 N, and to 2 Ru of the surface; counted from free SiH2(NEt2)2's Si bonded to 2 H and 2 N; its sort is unchecked against measurements", "r²SCAN": 0.01, "RPBE": -0.1, "PBEsol": 0.02}, {"member": "SiH2(NHtBu)2", "note": "2p3/2 of Si in C8H23N2Si, bonded to 2 H and 2 N, and to 2 Ru of the surface; counted from free SiH2(NHtBu)2's Si bonded to 2 H and 2 N; its sort is unchecked against measurements", "r²SCAN": -0.01, "RPBE": -0.12, "PBEsol": 0.01}], "agreement": {"margin": 0.1, "all methods": {"on_each_member's_sign": {"agree": 0, "disagree": 0, "too_close_to_tell": 2}, "on_each_pair's_order": {"agree": 0, "disagree": 0, "too_close_to_tell": 1}}, "RPBE against r²SCAN": {"on_each_member's_sign": {"agree": 0, "disagree": 0, "too_close_to_tell": 2}, "on_each_pair's_order": {"agree": 0, "disagree": 0, "too_close_to_tell": 1}, "mean_difference": -0.11, "mean_absolute_difference_as_percent_of_the_mean_size": null, "mean_absolute_difference_in_changes_between_members_as_percent_of_their_mean_size": null}, "PBEsol against r²SCAN": {"on_each_member's_sign": {"agree": 0, "disagree": 0, "too_close_to_tell": 2}, "on_each_pair's_order": {"agree": 0, "disagree": 0, "too_close_to_tell": 1}, "mean_difference": 0.015, "mean_absolute_difference_as_percent_of_the_mean_size": null, "mean_absolute_difference_in_changes_between_members_as_percent_of_their_mean_size": null}}}, {"quantity": "N 1s binding energy from the Fermi level, in eV", "methods_and_checks": ["Plane-wave PAW DFT in VASP 6.6.1, as the difference of total energies with and without a core hole, corrected on a surface for the hole's periodic images. Each functional takes the same structure, which r²SCAN+rVV10 in our DFT code relaxed, mostly from a learned potential's proposal. Each element's binding energies are tied to one measured line, so the functionals' agreement on their size shows little, and it's their changes between members that test them. The runs have a frozen core, and on our test molecules r²SCAN's 2p shifts of Al, Si, P and S were on average 6 to 7% larger than all-electron PySCF's, by up to 0.6 eV, and some metals' were off by as large a share or more. A small shift whose initial- and final-state parts nearly cancel can be off by a larger one. A member with unlike atoms of an element gives the sort that its note names. Unless the quantity names an element, that atom can be of another element from one member to the next, as the one that binds comes first. Outside metals each face has its own zero, its vacuum level, so a change of binding energy between faces includes that of their potentials, and spectra wouldn't show it as it stands. Members can differ in their site and coverage, and their own records have the known errors."], "members": [{"member": "SiH2(NEt2)2", "note": "1s of N in C8H23N2Si, bonded to H, 2 C and Si; its sort is unchecked against measurements", "r²SCAN": 400.88, "RPBE": 400.87, "PBEsol": 400.87}, {"member": "SiH2(NHtBu)2", "note": "1s of N in C8H23N2Si, bonded to 2 H, C and Si; its sort is unchecked against measurements", "r²SCAN": 400.88, "RPBE": 400.85, "PBEsol": 400.81}], "agreement": {"margin": 0.1, "all methods": {"on_each_member's_sign": {"agree": 2, "disagree": 0}, "on_each_pair's_order": {"agree": 0, "disagree": 0, "too_close_to_tell": 1}}, "RPBE against r²SCAN": {"on_each_member's_sign": {"agree": 2, "disagree": 0}, "on_each_pair's_order": {"agree": 0, "disagree": 0, "too_close_to_tell": 1}, "mean_difference": -0.02, "mean_absolute_difference_as_percent_of_the_mean_size": 0.0, "mean_absolute_difference_in_changes_between_members_as_percent_of_their_mean_size": null}, "PBEsol against r²SCAN": {"on_each_member's_sign": {"agree": 2, "disagree": 0}, "on_each_pair's_order": {"agree": 0, "disagree": 0, "too_close_to_tell": 1}, "mean_difference": -0.04, "mean_absolute_difference_as_percent_of_the_mean_size": 0.0, "mean_absolute_difference_in_changes_between_members_as_percent_of_their_mean_size": null}}}, {"quantity": "C 1s binding energy from the Fermi level, in eV", "methods_and_checks": ["Plane-wave PAW DFT in VASP 6.6.1, as the difference of total energies with and without a core hole, corrected on a surface for the hole's periodic images. Each functional takes the same structure, which r²SCAN+rVV10 in our DFT code relaxed, mostly from a learned potential's proposal. Each element's binding energies are tied to one measured line, so the functionals' agreement on their size shows little, and it's their changes between members that test them. The runs have a frozen core, and on our test molecules r²SCAN's 2p shifts of Al, Si, P and S were on average 6 to 7% larger than all-electron PySCF's, by up to 0.6 eV, and some metals' were off by as large a share or more. A small shift whose initial- and final-state parts nearly cancel can be off by a larger one. A member with unlike atoms of an element gives the sort that its note names. Unless the quantity names an element, that atom can be of another element from one member to the next, as the one that binds comes first. Outside metals each face has its own zero, its vacuum level, so a change of binding energy between faces includes that of their potentials, and spectra wouldn't show it as it stands. Members can differ in their site and coverage, and their own records have the known errors."], "members": [{"member": "SiH2(NEt2)2", "note": "1s of C in C8H23N2Si, bonded to 2 H, N and C; the mean of 2 at 285.95 and 2 at 286.63 in r²SCAN; its own record has a doubt; its sort is unchecked against measurements. With a hole in every cell the work function is under 2 eV, so the species probably draws too many electrons.", "r²SCAN": 286.29, "RPBE": 286.27, "PBEsol": 286.23}, {"member": "SiH2(NHtBu)2", "note": "1s of C in C8H23N2Si, bonded to N and 3 C; the mean of 1 at 286.62 and 1 at 287.28 in r²SCAN; its own record has a doubt; its sort is unchecked against measurements. With a hole in every cell the work function is under 2 eV, so the species probably draws too many electrons.", "r²SCAN": 286.95, "RPBE": 286.93, "PBEsol": 286.97}], "agreement": {"margin": 0.1, "all methods": {"on_each_member's_sign": {"agree": 2, "disagree": 0}, "on_each_pair's_order": {"agree": 1, "disagree": 0}}, "RPBE against r²SCAN": {"on_each_member's_sign": {"agree": 2, "disagree": 0}, "on_each_pair's_order": {"agree": 1, "disagree": 0}, "mean_difference": -0.02, "mean_absolute_difference_as_percent_of_the_mean_size": 0.0, "mean_absolute_difference_in_changes_between_members_as_percent_of_their_mean_size": 0.0}, "PBEsol against r²SCAN": {"on_each_member's_sign": {"agree": 2, "disagree": 0}, "on_each_pair's_order": {"agree": 1, "disagree": 0}, "mean_difference": -0.02, "mean_absolute_difference_as_percent_of_the_mean_size": 0.0, "mean_absolute_difference_in_changes_between_members_as_percent_of_their_mean_size": 12.1}}}, {"quantity": "shift from the substrate's own line, of a surface atom that the species has changed, in eV", "methods_and_checks": ["Plane-wave PAW DFT in VASP 6.6.1, as the difference of total energies with and without a core hole, corrected on a surface for the hole's periodic images. Each functional takes the same structure, which r²SCAN+rVV10 in our DFT code relaxed, mostly from a learned potential's proposal. Each element's binding energies are tied to one measured line, so the functionals' agreement on their size shows little, and it's their changes between members that test them. The runs have a frozen core, and on our test molecules r²SCAN's 2p shifts of Al, Si, P and S were on average 6 to 7% larger than all-electron PySCF's, by up to 0.6 eV, and some metals' were off by as large a share or more. A small shift whose initial- and final-state parts nearly cancel can be off by a larger one. A member with unlike atoms of an element gives the sort that its note names. Unless the quantity names an element, that atom can be of another element from one member to the next, as the one that binds comes first. Outside metals each face has its own zero, its vacuum level, so a change of binding energy between faces includes that of their potentials, and spectra wouldn't show it as it stands. Members can differ in their site and coverage, and their own records have the known errors."], "members": [{"member": "SiH2(NEt2)2", "note": "3d5/2 of surface Ru bonded to 3 H and 9 Ru, and to Si of the species; its sort is unchecked against measurements", "r²SCAN": 0.0, "RPBE": -0.02, "PBEsol": -0.06}, {"member": "SiH2(NHtBu)2", "note": "3d5/2 of surface Ru bonded to 3 H and 9 Ru, and to Si of the species; its sort is unchecked against measurements", "r²SCAN": 0.02, "RPBE": 0.0, "PBEsol": -0.04}], "agreement": {"margin": 0.1, "all methods": {"on_each_member's_sign": {"agree": 0, "disagree": 0, "too_close_to_tell": 2}, "on_each_pair's_order": {"agree": 0, "disagree": 0, "too_close_to_tell": 1}}, "RPBE against r²SCAN": {"on_each_member's_sign": {"agree": 0, "disagree": 0, "too_close_to_tell": 2}, "on_each_pair's_order": {"agree": 0, "disagree": 0, "too_close_to_tell": 1}, "mean_difference": -0.02, "mean_absolute_difference_as_percent_of_the_mean_size": null, "mean_absolute_difference_in_changes_between_members_as_percent_of_their_mean_size": null}, "PBEsol against r²SCAN": {"on_each_member's_sign": {"agree": 0, "disagree": 0, "too_close_to_tell": 2}, "on_each_pair's_order": {"agree": 0, "disagree": 0, "too_close_to_tell": 1}, "mean_difference": -0.06, "mean_absolute_difference_as_percent_of_the_mean_size": null, "mean_absolute_difference_in_changes_between_members_as_percent_of_their_mean_size": null}}}]}